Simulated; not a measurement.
{"formula": "Ti2Ge3Si", "space_group": "Pmma", "property": "plasma frequency and Fermi velocity", "method": {"name": "r²SCAN", "program": "The DFT code and BoltzTraP2 26.3.1", "known_error": "In our tests on 28 metals, its plasma frequencies missed the measured ones by 13% in the median and were mostly too high, most of all in the magnets Fe and FeSn, at 1.7 and 2.6 times the measured."}, "notes": ["BoltzTraP2 interpolated the bands from 3425 irreducible k-points. The sums over the Fermi surface are at 300 K, without spin–orbit coupling. The plasma frequency is Drude's, unscreened. All electrons are taken to have one mean free path λ, which isn't calculated. Correlations that make electrons heavier are left out."], "structure": {"cell": {"a": 3.639, "b": 3.61, "c": 14.252}, "sites": [["Ti", "2e", 0.25, 0, 0.1079], ["Ti", "2f", 0.25, 0.5, 0.6076], ["Ge", "2e", 0.25, 0, 0.4379], ["Ge", "2e", 0.25, 0, 0.7497], ["Ge", "2f", 0.25, 0.5, 0.9379], ["Si", "2f", 0.25, 0.5, 0.2499]], "relaxed_in": "r²SCAN", "starting_structure": "an ordered model of a disordered alloy, made by putting other elements into a structure from the Materials Project or the Crystallography Open Database and relaxing it with the learned potential PET-OMat"}, "values": {"plasma_frequency_eV": 2.96, "rms_fermi_velocity_1e5_m_per_s": 4.61, "resistivity_times_mean_free_path_1e-16_ohm_m2": 27.1, "lowest_plasma_frequency_eV": 1.88, "highest_plasma_frequency_eV": 3.46, "resistivity_times_mean_free_path_along_best_axis_1e-16_ohm_m2": 20.3, "resistivity_times_mean_free_path_along_worst_axis_1e-16_ohm_m2": 53.6}, "ground_state": {"method": "r²SCAN", "program": "dft", "energy_above_hull_meV_per_atom": 54, "magnetic_order": "none"}, "notes_on_the_results": {"notes": ["The plasma frequency is 3.46 eV along a, 3.30 along b and 1.88 along c, with a root mean square of 2.96.", "The resistivity times λ is 20.3 × 10⁻¹⁶ Ω m² along a, 23.4 along b and 53.6 along c, with a harmonic mean of 27.1."]}, "run_times": {"this_property": ["r²SCAN single point with band energies, 10 runs (12 atoms, 224 k-points): from 15 s (bands at 220 k-points) to 51 s (bands at 1,712 k-points) on 16 vCPUs, summing to 4.2 min.", "BoltzTraP2, band interpolation and Boltzmann transport, 4 runs (12 atoms, 7 bands): from 4 s (96 irreducible k-points) to 14 s (1,344 irreducible k-points) on 4 vCPUs (AMD EPYC), summing to 27 s.", "BoltzTraP2, band interpolation and Boltzmann transport (12 atoms, 7 bands, 3,425 irreducible k-points): 36 s on 32 vCPUs (AMD EPYC).", "Together these used 88 vCPU-minutes."]}}